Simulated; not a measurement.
{"formula": "Zn5In2S8", "space_group": "I-4m2", "property": "Seebeck coefficient against doping and temperature", "of": {"carriers": "holes"}, "method": {"name": "Boltzmann equation at a constant relaxation time, on HSE06's bands with spin–orbit coupling, as our own script fitted them to its levels and r²SCAN's", "program": "The DFT code and BoltzTraP2 26.3.1", "known_error": "In our only tests with gaps over 1 eV in r²SCAN, on three oxides and TiCoSb, whose gaps reach 2.2 eV, it fell short of all 14 measured coefficients, typically by a third."}, "notes": ["BoltzTraP2 interpolated the bands from 105 k-points that symmetry leaves distinct, and misses further points near the edges by about 1 meV.", "Each mass is that of one parabolic band with as many holes and the same conductivity or Seebeck coefficient.", "The values without an axis are for grains of all orientations side by side.", "While one sign of carrier conducts, the coefficient depends on how the relaxation time changes with energy, and not on its length. The second set of values has scattering in proportion to the density of states, which in doped crystals missed measurements by more, nearly always falling short, and sometimes had the wrong sign.", "The highest power factor is sought among the dopings of 10¹⁷ to 10²¹ per cm³ that give the coefficient the carriers' own sign, and leave the Fermi level within 0.5 eV of the gap.", "Doping only moves the Fermi level in the static crystal's bands, which is crude at 10²¹ per cm³. Phonon drag and polarons are left out, and whether the crystal can be so doped or so heated isn't calculated.", "The remaining notes are on the crystal's structure and ground state.", "The gap in r²SCAN is typically 20 to 30% too narrow, by our tests."], "structure": {"cell": {"a": 7.689, "c": 10.97}, "sites": [["Zn", "2a", 0, 0, 0], ["Zn", "8h", 0.2386, 0.7386, 0.25], ["In", "4f", 0, 0.5, 0.0112], ["S", "8i", 0.2282, 0, 0.6255], ["S", "8i", 0.2428, 0, 0.1299]], "relaxed_in": "r²SCAN", "starting_structure": "a calculated one, made by putting other elements into a structure from the Materials Project or the Crystallography Open Database and relaxing it with the learned potential PET-OMat"}, "values": {"net_doping_per_cm3": [1e+18, 1e+19, 1e+20, 1e+21], "seebeck_coefficient_microvolt_per_K": {"300 K": [596, 401, 223, 86], "600 K": [712, 514, 319, 140], "900 K": [758, 560, 362, 170]}, "seebeck_coefficient_with_scattering_by_density_of_states_microvolt_per_K": {"300 K": [470, 279, 128, 46], "600 K": [615, 418, 231, 86], "900 K": [687, 490, 296, 125]}, "seebeck_coefficient_by_axis_microvolt_per_K": {"a": {"300 K": [602, 406, 225, 86], "600 K": [712, 514, 319, 140], "900 K": [758, 560, 362, 170]}, "c": {"300 K": [587, 393, 220, 88], "600 K": [710, 512, 318, 140], "900 K": [757, 559, 361, 170]}}, "conductivity_over_relaxation_time_1e18_per_ohm_m_s": {"300 K": [0.024, 0.23, 2.3, 22], "600 K": [0.021, 0.21, 2.1, 19], "900 K": [0.019, 0.19, 1.8, 17]}, "conductivity_over_relaxation_time_by_axis_1e18_per_ohm_m_s": {"a": {"300 K": [0.023, 0.23, 2.3, 22], "600 K": [0.021, 0.21, 2.1, 20], "900 K": [0.019, 0.19, 1.9, 17]}, "c": {"300 K": [0.024, 0.24, 2.3, 21], "600 K": [0.021, 0.21, 2.1, 19], "900 K": [0.019, 0.19, 1.8, 17]}}, "fermi_level_below_the_valence_band_top_eV": {"300 K": [-0.1, -0.04, 0.03, 0.15], "600 K": [-0.28, -0.16, -0.03, 0.13], "900 K": [-0.48, -0.3, -0.12, 0.09]}, "conductivity_mass_in_electron_masses": {"300 K": [1.2, 1.2, 1.2, 1.3], "600 K": [1.3, 1.3, 1.3, 1.4], "900 K": [1.5, 1.5, 1.5, 1.7]}, "seebeck_mass_in_electron_masses": {"300 K": [2.2, 2.3, 2.5, 3.0], "600 K": [2.7, 2.7, 2.7, 2.8], "900 K": [2.6, 2.6, 2.6, 2.5]}, "highest_power_factor_over_relaxation_time_1e10_W_per_m_K2_s": {"300 K": 17, "600 K": 39, "900 K": 49}, "doping_at_that_power_factor_per_cm3": {"300 K": 6e+20, "600 K": 8e+20, "900 K": 9e+20}, "seebeck_coefficient_at_that_power_factor_microvolt_per_K": {"300 K": 111, "600 K": 159, "900 K": 176}, "gap_of_these_bands_eV": 2.62}, "ground_state": {"method": "r²SCAN", "program": "dft", "energy_above_hull_meV_per_atom": 27, "magnetic_order": "none"}, "notes_on_the_results": {"notes": ["The bands are r²SCAN's, corrected by a fit to HSE06's own levels at 35 k-points. Near the edges the fit misses a point that is left out of it by about 4 meV, on average.", "The bands have a gap of 2.62 eV, against a gap of 2.00 eV in r²SCAN with spin–orbit coupling.", "Within 0.3 eV of their top, the valence bands have maxima at Γ (one valley), at Γ (one valley, 0.04 eV lower) and at Γ (one valley, 0.10 eV lower)."]}, "run_times": {"this_property": ["r²SCAN+SOC single point with band energies, 5 runs (15 atoms, 3×3×3 k-mesh): from 11 s (bands at 18 k-points) to 70 s (bands at 60 k-points) on 16 vCPUs, summing to 2.3 min.", "Gaussian-process model of a hybrid's correction to the bands, 3 runs: 1 to 4 s each on 4 vCPUs (AMD EPYC), summing to 7 s.", "HSE06+SOC single point with band energies, 2 runs (15 atoms, 16 k-points, light settings): 5.5 min (bands at 12 k-points) and 7.1 min (bands at 18 k-points) on 16 vCPUs (Intel Xeon).", "BoltzTraP2, band interpolation and Boltzmann transport (15 atoms, 20 bands, 105 irreducible k-points): 12 s on 4 vCPUs (AMD EPYC).", "BoltzTraP2, band interpolation and search for valleys (15 atoms, 20 bands, 105 irreducible k-points): 7 s on 4 vCPUs (AMD EPYC).", "Together these used 4.0 vCPU-hours."]}}